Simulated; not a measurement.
{"formula": "TlCrMo2O8", "space_group": "Pnma", "property": "electric field gradients and quadrupole couplings", "method": {"name": "r²SCAN+U (U = 1 eV on Cr and 2.7 eV on Mo)", "program": "dft", "known_error": "In our tests on 74 crystals, none a known magnet or with a U, 83 quadrupole couplings lay typically 10% from the measured ones, but small ones can be far off, and in four salts with nearly degenerate d orbitals Fe's Mössbauer splittings were mostly 1.6 to 3 times too large."}, "notes": ["The gradients are for atoms at rest. Vzz is the tensor's principal value of largest size. A coupling is the size of eQVzz/h, for the isotope's tabulated quadrupole moment Q (Stone, IAEA, INDC(NDS)-0833, 2021). A site's number counts its element's sites in the structure's order.", "Spin–orbit coupling is left out, which can move the gradients at and beside Tl. In our tests it moved some heavy elements' by next to nothing, and Bi's in Bi₂Se₃ by over half.", "We haven't compared a gradient at Tl with measurement, so the known error doesn't cover it.", "The gradients are those of the magnetic state, whose order, uneven filling of the orbitals or slight distortion can give a site a gradient or an asymmetry that the structure's symmetry forbids. Where it makes a site's atoms differ, the largest is given. An NQR line leaves out the hyperfine field of that order, which would split it.", "The remaining notes are on the crystal's structure and ground state.", "In our tests on oxides, the gap in r²SCAN with a U missed measured ones by 0.5 eV on average, and was about as often too wide as too narrow.", "r²SCAN+U can choose the wrong magnetic order, or give one to a crystal that really has none."], "caution": "Some of these results are doubtful; see the notes after them.", "structure": {"cell": {"a": 14.824, "b": 5.65, "c": 8.895}, "sites": [["Tl", "4c", 0.1163, 0.25, 0.0686], ["Cr", "4c", 0.3757, 0.25, 0.1776], ["Mo", "4c", 0.2199, 0.25, 0.4909], ["Mo", "4c", 0.4738, 0.25, 0.7967], ["O", "4c", 0.1293, 0.25, 0.3702], ["O", "4c", 0.3184, 0.25, 0.3771], ["O", "4c", 0.3818, 0.25, 0.6763], ["O", "4c", 0.4378, 0.25, 0.9854], ["O", "8d", 0.0407, 0.5032, 0.7483], ["O", "8d", 0.2115, 0.5123, 0.6034]], "relaxed_in": "r²SCAN+U (U = 1 eV on Cr and 2.7 eV on Mo)", "starting_structure": "a calculated one from the Materials Project"}, "values": {"sites": {"Tl": {"Vzz_1e21_V_per_m2": -4.66, "asymmetry": 0.14}, "Cr": {"Vzz_1e21_V_per_m2": -0.57, "asymmetry": 0.94, "isotope": "53Cr", "quadrupole_coupling_size_MHz": 2.08, "highest_NQR_line_MHz": 1.18}, "Mo1": {"Vzz_1e21_V_per_m2": 7.15, "asymmetry": 0.26, "isotope": "95Mo", "quadrupole_coupling_size_MHz": 3.81, "highest_NQR_line_MHz": 1.13}, "Mo2": {"Vzz_1e21_V_per_m2": -4.05, "asymmetry": 0.37, "isotope": "95Mo", "quadrupole_coupling_size_MHz": 2.15, "highest_NQR_line_MHz": 0.629}, "O1": {"Vzz_1e21_V_per_m2": -0.68, "asymmetry": 0.89, "Vzz_axis": "at 49° to its shortest bond (to Mo)", "isotope": "17O", "quadrupole_coupling_size_MHz": 0.419, "highest_NQR_line_MHz": 0.113}, "O2": {"Vzz_1e21_V_per_m2": 4.47, "asymmetry": 0.41, "Vzz_axis": "at 13° to its shortest bond (to Mo)", "isotope": "17O", "quadrupole_coupling_size_MHz": 2.77, "highest_NQR_line_MHz": 0.805}, "O3": {"Vzz_1e21_V_per_m2": -1.54, "asymmetry": 0.8, "Vzz_axis": "at 86° to its shortest bond (to Mo)", "isotope": "17O", "quadrupole_coupling_size_MHz": 0.954, "highest_NQR_line_MHz": 0.261}, "O4": {"Vzz_1e21_V_per_m2": 4.41, "asymmetry": 0.52, "Vzz_axis": "along its bonds to Cr and Mo", "isotope": "17O", "quadrupole_coupling_size_MHz": 2.73, "highest_NQR_line_MHz": 0.782}, "O5": {"Vzz_1e21_V_per_m2": 4.47, "asymmetry": 0.15, "Vzz_axis": "at 16° to its shortest bond (to Mo)", "isotope": "17O", "quadrupole_coupling_size_MHz": 2.77, "highest_NQR_line_MHz": 0.827}, "O6": {"Vzz_1e21_V_per_m2": 4.32, "asymmetry": 0.4, "Vzz_axis": "at 19° to its shortest bond (to Mo)", "isotope": "17O", "quadrupole_coupling_size_MHz": 2.67, "highest_NQR_line_MHz": 0.779}}}, "ground_state": {"method": "r²SCAN+U", "program": "dft", "energy_above_hull_meV_per_atom": 0, "magnetic_order": "antiferromagnetic"}, "notes_on_the_results": {"notes": ["By Löwdin's projections, O2's p orbital along the axis of Vzz holds 1.53 electrons, and the two across it 1.66 each on average; O4's p orbital along the axis of Vzz holds 1.53 electrons, and the two across it 1.67 each on average; O5's p orbital along the axis of Vzz holds 1.54 electrons, and the two across it 1.67 each on average. These counts move charge from anions to cations, so they compare only between sites with like neighbours, and to about 0.03 electron. In our tests an imbalance of under 0.2 electron followed the gradient poorly.", "Where the asymmetry is near 1, Vzz's sign and axis say little."]}, "run_times": {"this_property": ["r²SCAN+U single point with electric field gradients (96 atoms, 32 k-points, spin-polarised): 2.8 min on 32 vCPUs (Intel Xeon).", "r²SCAN+U single point (96 atoms, 32 k-points, spin-polarised): 3.0 min on 32 vCPUs (AMD EPYC).", "Together these used 3.1 vCPU-hours."]}}